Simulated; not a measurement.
{"formula": "Ga2S3", "space_group": "Cc", "property": "electronic permittivity and Born charges", "method": {"name": "HSE06 perturbation theory, with the ions held, on the structure from r²SCAN", "program": "dft", "known_error": "In our tests of HSE06 on 19 crystals without moments, the electronic permittivity was typically 2% from the measured one, and at worst 35% too low."}, "notes": ["The indices and the reflectance, at normal incidence, hold well below the gap and above the vibrations, and the polarisability is by Clausius and Mossotti's relation. A single permittivity is a mean over directions, and the single index and the reflectance follow from the mean electronic permittivity. The principal indices are listed lowest first, and the birefringence is their spread.", "Tensors have x along a and y in the plane of a and b, and a Born tensor is that of the atom at its site's listed position, with a row for each direction of the field. An element's sites are numbered in the structure's order.", "The structure's stability wasn't tested in HSE06.", "The remaining notes are on the crystal's structure and ground state.", "A crystal with this formula and space group has been made, but this one began from another, predicted structure, and needn't have the same arrangement of atoms.", "The gap in r²SCAN is typically 20 to 30% too narrow, by our tests."], "values": {"electronic_permittivity": 5.32, "refractive_index": 2.31, "principal_refractive_indices": [2.293, 2.296, 2.332], "birefringence": 0.038, "reflectance_below_the_gap": 0.156, "electronic_polarisability_Å3_per_formula_unit": 15.4, "electronic_permittivity_tensor": [[5.32, 0, -0.08], [0, 5.26, 0], [-0.08, 0, 5.39]], "born_charges_e": [{"site": "Ga1", "mean": 2.7, "tensor": [[2.77, 0.45, -0.26], [-0.63, 2.62, -0.07], [-0.37, -0.02, 2.71]]}, {"site": "Ga2", "mean": 2.68, "tensor": [[2.64, 0.5, 0.13], [-0.49, 2.67, -0.29], [0.24, 0.32, 2.74]]}, {"site": "S1", "mean": -1.62, "tensor": [[-2.12, -0.53, -0.02], [-0.54, -1.58, 0.05], [-0.08, -0.05, -1.16]]}, {"site": "S2", "mean": -1.88, "tensor": [[-2.18, -0.62, -0.2], [-0.49, -1.37, 0.38], [-0.23, 0.39, -2.09]]}, {"site": "S3", "mean": -1.88, "tensor": [[-1.11, -0.16, 0.35], [-0.04, -2.34, 0.12], [0.44, -0.06, -2.2]]}]}, "measured": ["Measured on Ga2S3 (γ, F-43m): electronic permittivity 5.8 (298 K, infrared reflectivity).", "Measured: size of the birefringence 0.0239 (β, monoclinic, single crystal)."], "structure": {"cell": {"a": 6.416, "b": 11.271, "c": 6.377, "beta": 108.69}, "sites": [["Ga", "4a", 0, 0.0841, 0], ["Ga", "4a", 0.0325, 0.2531, 0.5038], ["S", "4a", 0.1381, 0.413, 0.3655], ["S", "4a", 0.1489, 0.251, 0.8872], ["S", "4a", 0.1527, 0.0795, 0.3826]], "relaxed_in": "r²SCAN", "starting_structure": "a calculated one from the Materials Project"}, "ground_state": {"method": "r²SCAN", "program": "dft", "energy_above_hull_meV_per_atom": 0, "magnetic_order": "none"}, "run_times": {"this_property": ["HSE06 single point (10 atoms, 3×3×3 k-mesh): 12 s on 16 vCPUs (Intel Xeon).", "HSE06 DFPT permittivity and Born charges with their ground state (10 atoms, 3×3×3 k-mesh, further k-points of its own for the field's response): 2.8 min on 16 vCPUs (Intel Xeon).", "Together these used 48 vCPU-minutes."]}}